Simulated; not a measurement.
{"formula": "Ca2MnVO7", "space_group": "Cm", "property": "magnetic ordering temperature, exchange couplings and magnons", "method": {"name": "r²SCAN+U (U = 1.7 eV on Mn and 1 eV on V) fit to collinear orders' energies, with a classical Monte Carlo", "program": "The DFT code and UppASD 6.0.2", "known_error": "On oxides and fluorides with a U it was mostly too low, and came within a quarter of the measured ordering temperature for 7 of 9 in our first test but only 1 of 11 in a second, where it gave 0.1 to 2 times the measured one, and it was far too high for a ferromagnetic iodide."}, "notes": ["The couplings are from the energies of collinear orders, with the relaxed crystal held. 10 runs were made, in cells of up to 22 atoms. The k-meshes have 30 to 36 points.", "They are fitted to E = −Σ J e·e over pairs of unit vectors, so a positive J favours parallel spins. There are 5 couplings, out to 7.8 Å, which take in those of longer bonds. They have as many terms as there are energies, so nothing tests the fit.", "The magnons are from linear spin-wave theory without anisotropy.", "The Curie–Weiss temperature is much rougher than an ordering temperature, and can have the wrong sign where couplings compete.", "A coupling's neighbours are the number of such pairs that an atom of its first site has, on average.", "With the same couplings, quantum spins S would have mean-field and Curie–Weiss temperatures (S + 1)/S times as large as these classical ones.", "With a U the couplings and magnons may still be too strong. Classical spins order too low, which can hide that in the temperature.", "The remaining notes are on the crystal's structure and ground state.", "In our tests on oxides, the gap in r²SCAN with a U missed measured ones by 0.5 eV on average, and was about as often too wide as too narrow.", "r²SCAN+U can choose the wrong magnetic order, or give one to a crystal that really has none."], "structure": {"cell": {"a": 7.17, "b": 9.272, "c": 4.909, "beta": 101.78}, "sites": [["Ca", "4b", 0, 0.1949, 0], ["Mn", "2a", 0.2696, 0, 0.5907], ["V", "2a", 0.7195, 0, 0.4127], ["O", "2a", 0.1206, 0, 0.2827], ["O", "2a", 0.4958, 0, 0.5069], ["O", "2a", 0.8861, 0, 0.712], ["O", "4b", 0.2386, 0.3502, 0.2216], ["O", "4b", 0.2611, 0.1503, 0.7746]], "relaxed_in": "r²SCAN+U (U = 1.7 eV on Mn and 1 eV on V)", "starting_structure": "a calculated one from the Open Quantum Materials Database"}, "values": {"neel_temperature_K": 2.6, "mean_field_temperature_K": 5.4, "curie_weiss_temperature_K": -2.3, "model_keeps_the_order": true, "magnon_bandwidth_meV": 1.8, "fastest_magnon_speed_km_per_s": 0.82, "slowest_magnon_speed_km_per_s": 0.14, "mean_spins_with_what_they_induce_μB": {"Mn": 2.0}, "chief_couplings": [{"pair": "Mn–Mn", "distance_Å": 4.91, "neighbours": 2, "spins": "opposed", "J_meV": -0.56}, {"pair": "Mn–Mn", "distance_Å": 5.86, "neighbours": 4, "spins": "opposed", "J_meV": 0.03}, {"pair": "Mn–Mn", "distance_Å": 7.16, "neighbours": 2, "spins": "parallel", "J_meV": 0.13}, {"pair": "Mn–Mn", "distance_Å": 7.16, "neighbours": 4, "spins": "parallel", "J_meV": 0.04}, {"pair": "Mn–Mn", "distance_Å": 7.82, "neighbours": 2, "spins": "opposed", "J_meV": 0.01}]}, "ground_state": {"method": "r²SCAN+U", "program": "dft", "energy_above_hull_meV_per_atom": 98, "magnetic_order": "antiferromagnetic"}, "notes_on_the_results": {"notes": ["All of one atom's couplings add up to: Mn +1.39 meV. In such a sum each counts as positive where it favours this order. In the model, parallel spins lie 0.99 meV per spin above this order, with the structure held.", "In the model this order is stable against every small turn, so no spiral, canting or other order lies lower."]}, "run_times": {"this_property": ["r²SCAN+U single point, 6 runs (22 atoms, spin-polarised): from 33 s (30 k-points) to 53 s (36 k-points) on 4 vCPUs (AMD EPYC), summing to 4.2 min.", "r²SCAN+U single point, 4 runs (22 atoms, spin-polarised): from 17 s to 20 s (both of those: 32 k-points) on 16 vCPUs (AMD EPYC), summing to 75 s.", "UppASD, classical Heisenberg Monte Carlo temperature scan with the model's ground state and spin waves (2 spins and 14 couplings per cell, supercells of some thousands of spins): 20 s on 16 vCPUs (AMD EPYC).", "Together these used 42 vCPU-minutes."]}}